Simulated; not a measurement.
{"formula": "CuScSnS3", "space_group": "Pnma", "property": "Mössbauer parameters", "of": {"nucleus": "119Sn"}, "method": {"name": "r²SCAN", "program": "dft", "known_error": "In our tests its isomer shifts missed 27 measured ones by 0.12 mm/s on average, and its splittings were typically a quarter off, and too large for tin(II)."}, "notes": ["The parameters are for atoms at rest. Velocities are for the γ ray of 23.87 keV. The splitting has the sign of eQVzz, for the excited level's tabulated quadrupole moment Q of −132 mb (Stone, IAEA, INDC(NDS)-0833, 2021).", "The isomer shift is against CaSnO₃ or SnO₂, from the density at the nucleus by a straight line that is fitted to the measured shifts of 27 sites. How well it ranks similar crystals hasn't been tested.", "Spin–orbit coupling is left out, which can move the gradients at and beside Sn. In our tests it moved some heavy elements' by next to nothing, and Bi's in Bi₂Se₃ by over half.", "Where the asymmetry is near 1, the signs and Vzz's axis say little.", "The remaining notes are on the crystal's structure and ground state.", "r²SCAN puts Cu's and Ag's filled d levels too high, so such a compound's gap is typically 0.6 to 1.1 eV too narrow, and can close."], "values": {"sites": {"Sn": {"isomer_shift_mm_per_s": 3.5, "quadrupole_splitting_mm_per_s": 1.18, "Vzz_1e21_V_per_m2": -12.8, "asymmetry": 0.86, "Vzz_axis": "at 49° to its shortest bond (to S)"}}}, "structure": {"cell": {"a": 9.533, "b": 3.777, "c": 13.954}, "sites": [["Cu", "4c", 0.1501, 0.25, 0.1312], ["Sc", "4c", 0.3425, 0.25, 0.4548], ["Sn", "4c", 0.4561, 0.25, 0.8427], ["S", "4c", 0.2196, 0.25, 0.2888], ["S", "4c", 0.3211, 0.25, 0.0128], ["S", "4c", 0.4881, 0.25, 0.6099]], "relaxed_in": "r²SCAN", "starting_structure": "a calculated one from the Open Quantum Materials Database"}, "ground_state": {"method": "r²SCAN", "program": "dft", "energy_above_hull_meV_per_atom": 14, "magnetic_order": "none"}, "notes_on_the_results": {"notes": ["By Löwdin's projections, Sn's valence shell holds 1.84 s and 1.66 p electrons, of which the p orbital along the axis of Vzz holds 0.66 electrons, and the two across it 0.50 each on average. These counts move charge from anions to cations, so they compare only between sites with like neighbours, and to about 0.03 electron. In our tests an imbalance of under 0.2 electron followed the gradient poorly. In a few test crystals an s electron was worth about +3.6 mm/s of shift, and a p electron −0.4."]}, "run_times": {"this_property": ["r²SCAN single point with electric field gradients (24 atoms, 84 k-points): 13 s on 16 vCPUs (AMD EPYC).", "r²SCAN single point (24 atoms, 84 k-points): 18 s on 16 vCPUs (AMD EPYC).", "Together these used 8.3 vCPU-minutes."]}}